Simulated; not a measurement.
{"formula": "Rb2Cu2CrTe4", "space_group": "C2/m", "property": "orbital make-up of the electronic states", "method": {"name": "r²SCAN+rVV10, with Löwdin's projections of the states", "program": "our DFT code", "known_error": "In our tests on 61 crystals, our DFT code and VASP agreed within 0.05 eV on a centre and 1 point on a share nine times in ten, but another choice of orbitals often changes a share by 10 to 60% of itself, and typically moves a centre by 0.1 eV, or by 0.3 for an early metal's d and 0.7 for a metal's p."}, "notes": ["Our DFT code projects the states on free atoms' orbitals, made orthogonal by Löwdin's method, and our own script averages over energy, so counts and shares are approximate.", "A shell's centre is the mean energy of the middle 80% of its filled states, over all its element's atoms, and its marks are the means around their 10% and 90% points. Its count includes its share of the bonds, so a formally empty shell has one too.", "Energies are from the Fermi level, and states are counted down to −12 eV, or −17 for Rb 4p, Cr 3d, Te 5s and Te 5p. A shell may have gaps between its marks, so its centre is a mean and needn't be a level. Weight in a distant band can pull a mark far out, and the centre too.", "Densities of states are of both spins, and are converged to about 5%, except beside narrow peaks and in dips. Those at the Fermi level are averaged over about 0.1 eV, so beside a steep edge they take in its tail.", "The empty d shell of Rb isn't projected on, though those of Ca, Sr and Ba are. So the other atoms' figures take in part of that weight, and can read up to about a fifth higher than they would beside one of those three.", "The rest of the states lies in shells that aren't named, such as most elements' outer s, or in no orbital, as between the atoms. Most metals' empty p shells aren't projected on, so their neighbours' counts and shares take in part of that weight.", "These states are calculated without spin–orbit coupling, which would split Rb 4p and Te 5p.", "The remaining notes are on the crystal's structure and ground state.", "r²SCAN+rVV10 can give a metal moments that are too large, or that the real one lacks, and can choose the wrong order."], "caution": "The crystal's structure or ground state is in some doubt; see the notes after the results.", "values": {"filled_shells": {"Rb 4p": {"electrons_per_atom": 6.0, "centre_eV": -11.73, "lower_mark_eV": -12.1, "upper_mark_eV": -11.2}, "Cu 3d": {"electrons_per_atom": 9.8, "centre_eV": -2.44, "lower_mark_eV": -3.6, "upper_mark_eV": -1.1}, "Cr 3d": {"electrons_per_atom": 4.8, "centre_eV": -2.08, "lower_mark_eV": -3.8, "upper_mark_eV": -1.1}, "Te 5s": {"electrons_per_atom": 1.8, "centre_eV": -11.01, "lower_mark_eV": -12.1, "upper_mark_eV": -8.5}, "Te 5p": {"electrons_per_atom": 4.8, "centre_eV": -2.53, "lower_mark_eV": -4.6, "upper_mark_eV": -0.6}}, "states_at_the_fermi_level_per_eV_per_atom": 0.28, "mean_states_per_eV_per_atom_in_ranges_from_the_fermi_level": {"−1.5 to 0 eV": 0.78, "−0.3 to 0 eV": 0.37, "0 to 0.3 eV": 0.22, "0 to 1.5 eV": 0.21}, "shares_at_the_fermi_level_percent": {"Te 5p": 70, "Cu 3d": 21, "Cr 3d": 3, "Te 5s": 1, "the rest": 5}, "states_at_the_fermi_level_per_eV_per_atom_of_its_element": {"Cu 3d": 0.26, "Cr 3d": 0.073, "Te 5s": 0.004, "Te 5p": 0.44}}, "structure": {"cell": {"a": 15.531, "b": 4.08, "c": 8.433, "beta": 109.3}, "sites": [["Rb", "4i", 0.1304, 0, 0.5604], ["Cu", "4i", 0.3053, 0, 0.0127], ["Cr", "2a", 0, 0, 0], ["Te", "4i", 0.1886, 0, 0.1744], ["Te", "4i", 0.4786, 0, 0.2068]], "relaxed_in": "r²SCAN+rVV10", "starting_structure": "a calculated one from the Alexandria database"}, "ground_state": {"method": "r²SCAN+rVV10", "program": "our DFT code", "energy_above_hull_meV_per_atom": 2, "magnetic_order": "antiferromagnetic", "kind_of_order_is_decided_in_this_method": false}, "notes_on_the_results": {"notes": ["Within 1.5 eV of the Fermi level the density of states, per eV and atom and averaged over about 0.1 eV, is highest (1.18) at the lower end of that range. Within 1.5 eV of the Fermi level it is lowest (0.021) at +0.85 eV.", "The remaining notes are on the crystal's structure and ground state.", "The magnetic order is undecided, since the lowest states are too close to rank with confidence."]}, "run_times": {"this_property": ["Our DFT code, r²SCAN+rVV10 single point with density of states (18 atoms, 9×9×9 k-mesh, 17×17×17 k-mesh for the density of states, spin-polarised): 59 min on 16 vCPUs (Intel Xeon)."]}}